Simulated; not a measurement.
{"film": "amorphous InGaZnO₄", "defect": "one H in an oxygen vacancy", "method": "Plane-wave PAW DFT in VASP 6.6.1, with the potentials In_d, Ga_d_GW, Zn, O and H, at 450 eV, in a periodic amorphous cell of about 72 metal atoms, made self-consistent at the one k-point (¼, ¼, ¼). Each run begins with a rough one in PBEsol, which in a charged cell gives a BRMIX warning, as it starts from neutral atoms. Every run is a single point at a structure that r²SCAN relaxed in our DFT code, in a cell that a learned potential had quenched. A defect's structure is a minimum from a search about one site. It needn't be the lowest there, nor its charge the stable one. The cell has one defect for about 100 O, and a uniform background cancels any charge. Its O are matched to the perfect film's by the least movement, which also names any vacant site, and a distance from the defect is from the nearest of that site and its H. r²SCAN and LAK are meta-GGAs, and HSE06 is a screened hybrid. A quadrupole coupling, as NMR sees it, is C_Q = eQV_zz/h, where V_zz is the largest principal value in size of the electric field gradient at the nucleus, with the atoms at rest and no spin. η is that tensor's asymmetry, from 0 to 1, and near 1 the sign of C_Q means little. Q is 2.85783 for ²H, −25.58 for ¹⁷O, 772 for ¹¹⁵In, 107 for ⁷¹Ga and 122 for ⁶⁷Zn, in mb (Pyykkö, Mol. Phys. 116, 1328, 2018), the last good to 8%. The cores are frozen, so their polarisation is left out. The atoms described are any H, any hydroxyl's O, the nearest metal to any H on metal and, where electrons are trapped, the nearby metal or pair of metals whose spheres gain most s electrons in r²SCAN. Beside an H, those must also match the metals that hold the electrons in our DFT code. If that leaves no O or no metal, the most changed one is added, which is that within 4 Å whose 1s level the defect moves most, up or down. In, Ga and Zn count as bonded to O within 2.65, 2.35 and 2.5 Å, and to H within 2.45, 2.2 and 2.25, and H to O within 1.3.", "film's_making": "The film is modelled by 8 cubic, periodic and stoichiometric cells of 168 atoms, with no surface and no hydrogen of their own. A learned potential cooled each from a melt, at 10 K/ps from 1,900 to 700 K, at no pressure. r²SCAN relaxed the cells to zero pressure, though a cube keeps a shear stress of about 1 GPa, and aged them: it put a vacancy (neutral, and +2) or a proton at each O, or a hydride beside each metal atom, relaxed, undid that and relaxed again, and kept any form that was over 0.04 eV lower with no O–O or metal–metal bond. A wider search can still find lower ones. A sputtered or ALD film isn't made so, and its structure may differ.", "known_errors": "Against PySCF's r²SCAN with all electrons in 11 small molecules, the gradients at In, Ga and Zn were on average 10 to 12% too small with the usual potentials, and 2 to 4% with semicore ones, which free the next s and p shells. With either they were about 4% too small at O, and 3% too large at H. In four cells of amorphous InGaZnO₄, semicore potentials raised In's by 10%, Ga's by 9% and Zn's by 4%. No value here is corrected for that. In five defects' cells with the usual potentials, a cutoff of 600 eV or four k-points moved an element's in r²SCAN by under 1% on average. No larger cell was tried, and no second code has repeated a film.", "lab_check": "Against seven measured couplings of Zn, Ga and O in crystalline oxides and hydroxides, r²SCAN's median miss was 20%, which misses our bar of 15%, LAK's 20% and HSE06's 18%. r²SCAN's were 20 to 26% too small at three Ga, 43% at the one Zn, and up to 17% too large at three O. With semicore potentials, which we tried afterwards, its median miss was 18%. We found none at In or H, or in a film.", "series": "Quadrupole couplings: single H atoms in oxygen vacancies in amorphous InGaZnO₄", "cell": {"name": "cell 1, site 77, from a later search", "atoms_with_no_defect": "In24 Ga24 Zn24 O96", "side_Å": 12.93, "film's_density_g/cm³": 5.84}, "charge": "−1", "hydrogen_is": "H on metal", "metals_about_the_vacant_site_in_the_perfect_film": "In2Zn2", "atoms_within_4_Å_of_the_defect_or_described_below,_by_their_numbers_in_this_cell,_xyz_in_Å": "the vacant site: -0.84 -0.09 -1.11; H 167: 0.00 0.00 0.00; Zn 68: -0.02 -1.56 -0.42; Zn 69: 0.30 1.48 -0.66; In 7: -1.43 -1.38 -2.62; O 82: 2.02 1.46 0.21; O 157: -1.87 -0.28 1.66; In 8: -2.70 1.05 0.26; O 95: -1.20 2.56 0.18; Ga 33: 2.12 0.80 1.93; O 129: -1.48 -2.83 -0.06; O 144: -2.95 2.02 -1.69; O 108: 0.18 2.55 -2.28; O 142: 1.47 -2.68 0.14; O 148: 0.99 -0.23 2.93; O 135: -4.04 -0.47 -0.36; O 101: -2.50 -0.22 -4.01; O 90: 2.30 0.83 -2.57; O 159: 1.63 -2.18 -2.61; In 16: -1.07 0.26 3.53; In 0: -2.24 -2.39 1.84; Zn 49: -3.33 1.46 -3.54; Zn 58: 3.55 0.90 -1.09; O 127: -3.38 -2.58 -2.66; In 15: -1.58 3.62 -1.99; Ga 37: 2.75 -2.52 -1.15; O 98: 3.78 -1.02 -0.75", "about_this_form": ["In r²SCAN this form's highest filled level lies over the conduction edge or within 0.3 eV of it, so in a larger cell the band may take its electrons.", "Its H is bonded as at charge +1, and metals nearby trap the two further electrons. Except in Ga-rich films with no In, such forms nearly always lie over their site's form at +1 in HSE06, even with the Fermi level at the conduction edge."], "nuclei": [{"nucleus": "²H of atom 167", "is": "an H on metal", "neighbours_(and_how_many_O_each_metal_has)": "Zn at 1.61 Å (2 O), Zn at 1.65 Å (3 O); nearest O at 2.50 and 2.52 Å", "C_Q_MHz": {"r²SCAN": 0.091, "LAK": 0.094, "HSE06": 0.094}, "η": {"r²SCAN": 0.11, "LAK": 0.11, "HSE06": 0.12}}, {"nucleus": "¹⁷O of atom 157", "is": "the most changed O within 4 Å", "neighbours_(and_how_many_O_each_metal_has)": "In at 2.11 Å (6 O), In at 2.11 Å (5 O), In at 2.15 Å (6 O)", "from_the_defect_Å": 2.52, "in_the_perfect_film": "Zn at 2.08 Å (5 O), In at 2.15 Å (6 O), In at 2.17 Å (6 O), In at 2.24 Å (6 O)", "moved_from_there_Å": 0.52, "in_the_perfect_film_in_r²SCAN": {"C_Q_MHz": -1.92, "η": 0.56}, "C_Q_MHz": {"r²SCAN": 5.44, "LAK": 5.05, "HSE06": 5.71}, "η": {"r²SCAN": 0.15, "LAK": 0.14, "HSE06": 0.16}}, {"nucleus": "⁶⁷Zn of atom 68", "is": "a metal with a share of the trapped electrons", "neighbours": "O at 1.95 and 1.97 Å; H at 1.61 Å; nearest metal In at 2.63 Å", "from_the_defect_Å": 1.61, "in_the_perfect_film": "O at 1.96, 2.02, 2.08, 2.19 and 2.31 Å; nearest metal Zn at 2.91 Å", "moved_from_there_Å": 0.86, "s_electrons_gained_in_r²SCAN": 0.1, "in_the_perfect_film_in_r²SCAN": {"C_Q_MHz": -22.7, "η": 0.28}, "C_Q_MHz": {"r²SCAN": 29.2, "LAK": 29.5, "HSE06": 29.3}, "η": {"r²SCAN": 0.34, "LAK": 0.34, "HSE06": 0.35}}, {"nucleus": "¹¹⁵In of atom 7", "is": "a metal with a share of the trapped electrons", "neighbours": "O at 2.10, 2.28 and 2.30 Å; nearest metal Zn at 2.63 Å", "from_the_defect_Å": 2.08, "in_the_perfect_film": "O at 2.04, 2.11, 2.16, 2.22 and 2.29 Å; nearest metal In at 3.13 Å", "moved_from_there_Å": 0.42, "s_electrons_gained_in_r²SCAN": 0.32, "in_the_perfect_film_in_r²SCAN": {"C_Q_MHz": 272, "η": 0.85}, "C_Q_MHz": {"r²SCAN": -451, "LAK": -464, "HSE06": -478}, "η": {"r²SCAN": 0.23, "LAK": 0.23, "HSE06": 0.22}}], "other_atoms_within_4_Å": {"columns": "the atom (and its neighbours), its distance from the defect in Å, C_Q in MHz in the perfect film in r²SCAN, the same here in r²SCAN, LAK and HSE06, and η here in r²SCAN", "rows": ["Zn 69 (3 O and 1 H, was 4 O) 1.65 -20.4 20.4 20.8 21.2 0.95", "O 82 (InGaZn2, was GaZn3) 2.50 -3.39 -3.29 -3.25 -3.37 0.60", "In 8 (5 O, was 6 O) 2.57 -133 281 278 298 0.47", "O 95 (In3Zn) 2.83 -2.09 -2.29 2.04 -2.47 0.93", "Ga 33 (4 O) 2.98 14.4 -20.4 -20.4 -21.5 0.55", "O 129 (InGaZn, was In2GaZn) 3.01 4.51 4.91 4.61 5.04 0.75", "O 144 (In2Zn2) 3.04 -2.95 -3.22 -3.11 -3.35 0.18", "O 108 (InGaZn) 3.06 5.27 5.13 4.73 5.35 0.74", "O 142 (InGaZn) 3.06 5.01 4.72 4.31 4.96 0.30", "O 148 (InGaZn) 3.10 5.58 5.96 5.58 6.20 0.33", "O 135 (InGaZn) 3.31 4.85 4.94 4.57 5.18 0.67", "O 101 (In2Zn) 3.35 3.34 2.65 2.47 2.78 0.24", "O 90 (InGaZn) 3.55 4.29 -4.31 -4.06 -4.49 0.98", "O 159 (InGa2) 3.57 4.86 4.90 4.72 5.14 0.33", "In 16 (6 O) 3.70 103 -95 -94 -101 0.51", "In 0 (6 O) 3.76 -135 165 165 176 0.80", "Zn 49 (4 O) 3.81 29.9 31.3 31.8 31.5 0.33", "Zn 58 (5 O, was 4 O) 3.82 16.6 -13.8 -14.1 -14.2 0.42", "O 127 (In3Zn) 3.88 -2.24 -2.21 -2.06 -2.39 0.56", "In 15 (6 O) 3.89 266 285 283 300 0.42", "Ga 37 (4 O) 3.91 -10.3 -12.1 -12.0 -12.5 0.55", "O 98 (Ga2Zn) 3.98 4.97 5.36 5.00 5.55 0.61"]}, "run_times": ["r²SCAN ground state, with core levels and field gradients, in VASP, 2 runs (168 atoms): 577 to 586 s each on 16 vCPUs (AMD EPYC).", "LAK ground state, with core levels and field gradients, in VASP (168 atoms): 550 s on 16 vCPUs (Intel Xeon).", "HSE06 ground state, with core levels and field gradients, in VASP (168 atoms): 2,955 s on 16 vCPUs (Intel Xeon)."]}